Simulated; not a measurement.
{"formula": "HoCrB4", "space_group": "Pbam", "property": "plasma frequency and Fermi velocity", "method": {"name": "r²SCAN", "program": "Our DFT code and BoltzTraP2 26.3.1", "known_error": "In our tests on 28 metals, its plasma frequencies missed the measured ones by 13% in the median and were mostly too high, most of all in the magnets Fe and FeSn, at 1.7 and 2.6 times the measured."}, "notes": ["BoltzTraP2 interpolated the bands from 414 irreducible k-points. The sums over the Fermi surface are at 300 K, without spin–orbit coupling. The plasma frequency is Drude's, unscreened. All electrons are taken to have one mean free path λ, which isn't calculated. Correlations that make electrons heavier are left out.", "These are the figures of the magnetic order that is given, and can change much with that order.", "The remaining notes are on the crystal's structure and ground state.", "Ho is calculated as trivalent, with its 4f electrons held in the core, so their moment and levels are left out. Its PAW file is pslibrary's, regenerated with an added f projector that was set by agreement with VASP.", "r²SCAN can give a metal moments that are too large, or that the real one lacks, and can choose the wrong order."], "caution": "Some of these results are doubtful; see the notes after them.", "values": {"plasma_frequency_eV": 0.76, "rms_fermi_velocity_1e5_m_per_s": 2.41, "resistivity_times_mean_free_path_1e-16_ohm_m2": 216, "lowest_plasma_frequency_eV": 0.63, "highest_plasma_frequency_eV": 0.81, "resistivity_times_mean_free_path_along_best_axis_1e-16_ohm_m2": 184, "resistivity_times_mean_free_path_along_worst_axis_1e-16_ohm_m2": 297}, "structure": {"cell": {"a": 5.92, "b": 11.447, "c": 3.439}, "sites": [["Ho", "4g", 0.1243, 0.1513, 0], ["Cr", "4g", 0.1265, 0.4172, 0], ["B", "4h", 0.0249, 0.6914, 0.5], ["B", "4h", 0.1134, 0.5467, 0.5], ["B", "4h", 0.1371, 0.9678, 0.5], ["B", "4h", 0.2171, 0.8153, 0.5]], "relaxed_in": "r²SCAN", "starting_structure": "a calculated one from the Materials Project"}, "ground_state": {"method": "r²SCAN", "program": "our DFT code", "energy_above_hull_meV_per_atom": 0, "magnetic_order_without_4f_moments": "antiferromagnetic"}, "notes_on_the_results": {"notes": ["The plasma frequency is 0.81 eV along c, 0.81 along b and 0.63 along a, with a root mean square of 0.76. On their own k-mesh, these sums have 0.036 states per eV and atom at the Fermi level.", "The resistivity times λ is 184 × 10⁻¹⁶ Ω m² along b, 196 along c and 297 along a, with a harmonic mean of 216.", "In this method it has few carriers, whose number rests on a slight overlap of the bands, so these figures are only rough."]}, "run_times": {"this_property": ["Our DFT code, r²SCAN single point with band energies, 5 runs (24 atoms, 360 k-points, spin-polarised): from 59 s (bands at 66 k-points) to 1.8 min (bands at 414 k-points) on 16 vCPUs (AMD EPYC), summing to 6.9 min.", "BoltzTraP2, band interpolation and Boltzmann transport, 3 runs (24 atoms, 8 bands): from 2 s (66 irreducible k-points) to 3 s (414 irreducible k-points) on 4 vCPUs (AMD EPYC), summing to 8 s.", "Together these used 1.8 vCPU-hours."]}}